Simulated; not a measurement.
{"formula": "Ba9Y2Si6O24", "space_group": "R-3", "property": "electric field gradients and quadrupole couplings", "method": {"name": "r²SCAN", "program": "dft", "known_error": "In our tests on 74 crystals, 83 quadrupole couplings of various elements lay typically 10% from the measured ones, and within 25% four times in five, though small ones can be far off."}, "notes": ["The gradients are for atoms at rest. Vzz is the tensor's principal value of largest size. A coupling is the size of eQVzz/h, for the isotope's tabulated quadrupole moment Q (Stone, IAEA, INDC(NDS)-0833, 2021). A site's number counts its element's sites in the structure's order.", "The remaining notes are on the crystal's structure and ground state.", "The gap in r²SCAN is typically 20 to 30% too narrow, by our tests."], "structure": {"cell": {"a": 10.039, "c": 22.222}, "sites": [["Ba", "3a", 0, 0, 0], ["Ba", "6c", 0, 0, 0.3374], ["Ba", "18f", 0.0034, 0.3061, 0.5575], ["Y", "6c", 0, 0, 0.1642], ["Si", "18f", 0.0049, 0.3531, 0.4067], ["O", "18f", 0.0032, 0.1952, 0.4254], ["O", "18f", 0.0073, 0.1823, 0.7778], ["O", "18f", 0.0069, 0.8275, 0.8987], ["O", "18f", 0.0253, 0.3974, 0.3366]], "relaxed_in": "r²SCAN", "starting_structure": "a calculated one from the Materials Project"}, "values": {"sites": {"Ba1": {"Vzz_1e21_V_per_m2": -10.8, "asymmetry": 0.0, "isotope": "137Ba", "quadrupole_coupling_size_MHz": 61.4, "highest_NQR_line_MHz": 30.7}, "Ba2": {"Vzz_1e21_V_per_m2": -1.6, "asymmetry": 0.0, "isotope": "137Ba", "quadrupole_coupling_size_MHz": 9.11, "highest_NQR_line_MHz": 4.55}, "Ba3": {"Vzz_1e21_V_per_m2": -7.32, "asymmetry": 0.75, "isotope": "137Ba", "quadrupole_coupling_size_MHz": 41.8, "highest_NQR_line_MHz": 22.7}, "Y": {"Vzz_1e21_V_per_m2": -2.41, "asymmetry": 0.0}, "Si": {"Vzz_1e21_V_per_m2": -2.84, "asymmetry": 0.43}, "O1": {"Vzz_1e21_V_per_m2": 3.54, "asymmetry": 0.28, "Vzz_axis": "towards a neighbouring Si", "isotope": "17O", "quadrupole_coupling_size_MHz": 2.19, "highest_NQR_line_MHz": 0.647}, "O2": {"Vzz_1e21_V_per_m2": 3.15, "asymmetry": 0.13, "Vzz_axis": "towards a neighbouring Si", "isotope": "17O", "quadrupole_coupling_size_MHz": 1.95, "highest_NQR_line_MHz": 0.584}, "O3": {"Vzz_1e21_V_per_m2": 3.53, "asymmetry": 0.14, "Vzz_axis": "towards a neighbouring Si", "isotope": "17O", "quadrupole_coupling_size_MHz": 2.18, "highest_NQR_line_MHz": 0.653}, "O4": {"Vzz_1e21_V_per_m2": 3.33, "asymmetry": 0.41, "Vzz_axis": "towards a neighbouring Si", "isotope": "17O", "quadrupole_coupling_size_MHz": 2.06, "highest_NQR_line_MHz": 0.599}}}, "ground_state": {"method": "r²SCAN", "program": "dft", "energy_above_hull_meV_per_atom": 5, "magnetic_order": "none"}, "notes_on_the_results": {"notes": ["By Löwdin's projections, O1's p orbital along the axis of Vzz holds 1.64 electrons, and the two across it 1.73 each on average; O3's p orbital along the axis of Vzz holds 1.63 electrons, and the two across it 1.74 each on average; O4's p orbital along the axis of Vzz holds 1.63 electrons, and the two across it 1.74 each on average. These counts move charge from anions to cations, so they compare only between sites with like neighbours, and to about 0.03 electron. In our tests an imbalance of under 0.2 electron followed the gradient poorly."]}, "run_times": {"this_property": ["r²SCAN single point with electric field gradients (41 atoms, 4×4×4 k-mesh): 14 s on 16 vCPUs (AMD EPYC).", "r²SCAN single point (41 atoms, 4×4×4 k-mesh): 18 s on 16 vCPUs (AMD EPYC).", "Together these used 8.5 vCPU-minutes."]}}